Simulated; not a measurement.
{"formula": "Bi3FeMo2O12", "space_group": "C2/c", "property": "electric field gradients and quadrupole couplings", "method": {"name": "r²SCAN+U (U = 2.5 eV on Fe and 2.7 eV on Mo)", "program": "dft", "known_error": "In our tests on 74 crystals, none a known magnet or with a U, 83 quadrupole couplings lay typically 10% from the measured ones, but small ones can be far off, and in four salts with nearly degenerate d orbitals Fe's Mössbauer splittings were mostly 1.6 to 3 times too large."}, "notes": ["The gradients are for atoms at rest. Vzz is the tensor's principal value of largest size. A coupling is the size of eQVzz/h, for the isotope's tabulated quadrupole moment Q (Stone, IAEA, INDC(NDS)-0833, 2021, and for Bi arXiv:2503.19488). A site's number counts its element's sites in the structure's order. The gradients are calculated with harder PAW data than usual, which can change the gradients at elements other than Bi by about a tenth.", "Spin–orbit coupling is left out, which can move the gradients at and beside Bi. In our tests it moved some heavy elements' by next to nothing, and Bi's in Bi₂Se₃ by over half.", "The gradients are those of the magnetic state, whose order, uneven filling of the orbitals or slight distortion can give a site a gradient or an asymmetry that the structure's symmetry forbids. Where it makes a site's atoms differ, the largest is given. An NQR line leaves out the hyperfine field of that order, which would split it.", "The remaining notes are on the crystal's structure and ground state.", "In our tests on oxides, the gap in r²SCAN with a U missed measured ones by 0.5 eV on average, and was about as often too wide as too narrow.", "With spin–orbit coupling a gap in r²SCAN+U is usually too narrow, so it needn't be nearer the real one than the gap without.", "r²SCAN+U can choose the wrong magnetic order, or give one to a crystal that really has none."], "caution": "Some of these results are doubtful; see the notes after them.", "values": {"sites": {"Bi1": {"Vzz_1e21_V_per_m2": -40.3, "asymmetry": 0.51, "Vzz_axis": "along b", "isotope": "209Bi", "quadrupole_coupling_size_MHz": 411, "highest_NQR_line_MHz": 67.1}, "Bi2": {"Vzz_1e21_V_per_m2": -23.9, "asymmetry": 0.88, "Vzz_axis": "at 49° to its shortest bond (to O)", "isotope": "209Bi", "quadrupole_coupling_size_MHz": 244, "highest_NQR_line_MHz": 37.9}, "Fe": {"Vzz_1e21_V_per_m2": 5.56, "asymmetry": 0.58}, "Mo": {"Vzz_1e21_V_per_m2": 6.21, "asymmetry": 0.28, "isotope": "95Mo", "quadrupole_coupling_size_MHz": 3.3, "highest_NQR_line_MHz": 0.976}, "O1": {"Vzz_1e21_V_per_m2": -6.77, "asymmetry": 0.3, "isotope": "17O", "quadrupole_coupling_size_MHz": 4.19, "highest_NQR_line_MHz": 1.24}, "O2": {"Vzz_1e21_V_per_m2": -6.45, "asymmetry": 0.06, "isotope": "17O", "quadrupole_coupling_size_MHz": 3.99, "highest_NQR_line_MHz": 1.2}, "O3": {"Vzz_1e21_V_per_m2": 2.13, "asymmetry": 0.82, "isotope": "17O", "quadrupole_coupling_size_MHz": 1.32, "highest_NQR_line_MHz": 0.359}, "O4": {"Vzz_1e21_V_per_m2": 3.95, "asymmetry": 0.91, "isotope": "17O", "quadrupole_coupling_size_MHz": 2.45, "highest_NQR_line_MHz": 0.657}, "O5": {"Vzz_1e21_V_per_m2": -2.52, "asymmetry": 0.73, "isotope": "17O", "quadrupole_coupling_size_MHz": 1.56, "highest_NQR_line_MHz": 0.432}, "O6": {"Vzz_1e21_V_per_m2": 3.24, "asymmetry": 0.8, "isotope": "17O", "quadrupole_coupling_size_MHz": 2.0, "highest_NQR_line_MHz": 0.547}}}, "structure": {"cell": {"a": 16.95, "b": 11.656, "c": 5.283, "beta": 107.41}, "sites": [["Bi", "4e", 0, 0.1537, 0.25], ["Bi", "8f", 0.1515, 0.3873, 0.4071], ["Fe", "4e", 0, 0.6198, 0.25], ["Mo", "8f", 0.1684, 0.1275, 0.924], ["O", "8f", 0.0497, 0.2953, 0.5277], ["O", "8f", 0.0876, 0.4583, 0.0056], ["O", "8f", 0.092, 0.0464, 0.6963], ["O", "8f", 0.1153, 0.2089, 0.1178], ["O", "8f", 0.2171, 0.2123, 0.74], ["O", "8f", 0.2464, 0.0415, 0.1423]], "relaxed_in": "r²SCAN+U (U = 2.5 eV on Fe and 2.7 eV on Mo)", "starting_structure": "a calculated one from the Materials Project"}, "ground_state": {"method": "r²SCAN+U", "program": "dft", "energy_above_hull_meV_per_atom": 0, "magnetic_order": "antiferromagnetic"}, "notes_on_the_results": {"notes": ["By Löwdin's projections, Bi1's p orbital along the axis of Vzz holds 0.58 electrons, and the two across it 0.47 each on average; Bi2's p orbital along the axis of Vzz holds 0.55 electrons, and the two across it 0.49 each on average. These counts move charge from anions to cations, so they compare only between sites with like neighbours, and to about 0.03 electron. In our tests an imbalance of under 0.2 electron followed the gradient poorly.", "Where the asymmetry is near 1, Vzz's sign and axis say little.", "The remaining notes are on the crystal's structure and ground state.", "The ground state's band edges weren't searched for again with spin–orbit coupling, so its gap with that may be too wide."]}, "run_times": {"this_property": ["r²SCAN+U single point with electric field gradients (72 atoms, 48 k-points, spin-polarised, 800 eV cutoff): 5.4 min on 32 vCPUs (AMD EPYC).", "r²SCAN+U single point (72 atoms, 48 k-points, spin-polarised): 4.1 min on 32 vCPUs (AMD EPYC).", "Together these used 5.1 vCPU-hours."]}}